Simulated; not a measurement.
{"title": "Diffusion of O through NbAl₃, as an interstitial", "series": ["Light impurities in NbAl₃, between the sites", "O in intermetallic compounds, between the sites"], "method": "Plane-wave PAW DFT in VASP 6.6.1, in a neutral periodic cell of the ideal crystal, of fixed size, with no spin–orbit coupling. The supercells have no spin, though PBEsol tested the guest's main structures for a moment. The learned potentials PET-OMat-S 1.0 and PET-MAD-S 1.6 proposed structures and shaped the optimiser's steps, and give none of the values. r²SCAN relaxed them with quicker settings: a coarse 2×2×2 k-mesh, a smearing of 0.2 eV, a cutoff of 400 eV, and softer PAW datasets, some with fewer semicore shells. Those also gave the guest's force constants, by central differences with the host held still. Its final energies are single points at 500 eV, with the recommended or harder datasets, on a 5×5×4 mesh in the coarse mesh's density (Harris's energy), extrapolated from a smearing of 0.1 eV to none. For those each structure was given any symmetry that it had within 0.1 Å, and stretched to those datasets' lattice, which was relaxed at 800 eV. r²SCAN+rVV10, PBEsol and RPBE gave single points at those structures on the coarse mesh, stretched to each one's own lattice (for r²SCAN+rVV10 only to first order, by the pressure), and take r²SCAN's correction for the mesh and its force constants. Each relaxed its own gases and elements.", "search": "Between them the potentials found 12 forms and tried 94 paths. r²SCAN's runs on those that could matter numbered 12 for single points, 2 for relaxations and 5 for searches for saddles. Each new saddle that converged was followed down to its ends. Twenty random cases were searched again, harder and from another seed but with the same potentials. They gave no path that was over 0.02 eV (1%) lower. The guest may push out a host atom that stays near, but the crystal has no other defect. In a real film, grain boundaries are often much faster than the lattice.", "definitions": "A migration barrier is the highest saddle of the lowest path found on which the guest can travel without end in those directions, over its lowest form. Directions are on the conventional cell's three axes. The diffusivity is a lone interstitial's, from harmonic transition-state theory for each hop found, summed over the crystal's network of them. It counts only the guest's own vibrations, and leaves out the host's, tunnelling, recrossing, expansion, melting and changes of phase. The theory fails where a barrier is under a few kT, and an error of 0.1 eV is 0.75 decades at 400 °C. The activation energy and D₀ are those of the tangent to ln D against 1/kT. The permeability is the interstitials' steady flux times a film's thickness, with 1 bar of each named gas on one side and no guest on the other. It assumes a dilute solution, surfaces in equilibrium with the gases, and that no compound of the guest forms, so under a reactive gas it's only a coefficient, to be scaled down to the guest's real activity. A relaxation volume is the defect's swelling of the crystal at a fixed shape: the rise in the cell's pressure times its volume, over the bulk modulus for an even scaling of the perfect crystal. A free crystal's can differ much where the crystal is anisotropic or its atoms shift under pressure, and a small one even in sign. The strain energy is roughly what the even swelling would release, and hasn't been taken off.", "known_errors": "The main method was set against measurements of B, C, N or O in compounds: 1 of its activation energies was off by 8% (0.17 eV too high). That had too few cases for a verdict. Any other quantity here is unchecked. In tests, a still finer mesh moved barriers by up to 0.04 eV (3%) in eight cases, harder datasets at 600 eV by up to 0.01 eV (1%) in six, and a self-consistent density by as much in five. The fine mesh's own correction can be 0.2 eV (about 10%), so the path that the coarse one chose may not be quite the lowest. The cell's size wasn't tested. Relaxation volumes come from the coarse mesh, and were up to 12% off for five interstitials, and probably about 20% for copper's vacancy, though one doubtful test gave 50%. A hop that seemed to lie well under the highest had only one single point, which can miss its top.", "host": {"name": "NbAl₃", "structure": "TiAl₃ type", "space_group": "I4/mmm (139)", "r²SCAN lattice constants, Å": [3.831, 3.831, 8.57], "r²SCAN bulk modulus, under a uniform stretch with no relaxation, GPa": 137, "supercell": "108 sites, about 12 Å or more from their images", "formation energy, eV per atom": {"r²SCAN": -0.48, "r²SCAN+rVV10": -0.48, "PBEsol": -0.42, "RPBE": -0.42}, "r²SCAN mean Bader charges, e": {"Nb": -0.7, "Al": 0.23}}, "traps": "In r²SCAN, the Al vacancy binds this guest by 0.61 eV. In r²SCAN, the Nb vacancy binds this guest by 1.97 eV. Such traps lower the effective diffusivity, but not the steady permeation by interstitials.", "values": {"migration barrier within the (0 0 1) plane, eV": {"static": {"r²SCAN": 0.55, "r²SCAN+rVV10": 0.56, "PBEsol": 0.65, "RPBE": 0.52}, "with zero-point energies": {"r²SCAN": 0.56, "r²SCAN+rVV10": 0.58, "PBEsol": 0.65, "RPBE": 0.53}}, "migration barrier in all three dimensions, eV": {"static": {"r²SCAN": 1.37, "r²SCAN+rVV10": 1.38, "PBEsol": 1.24, "RPBE": 1.19}, "with zero-point energies": {"r²SCAN": 1.38, "r²SCAN+rVV10": 1.4, "PBEsol": 1.25, "RPBE": 1.2}}, "agreement": "r²SCAN, r²SCAN+rVV10, PBEsol and RPBE put the lowest static barrier from 0.52 to 0.65 eV, a spread of 24% of r²SCAN's value.", "diffusivity in the fastest direction": {"direction, in r²SCAN at 400 °C": "within the (0 0 1) plane", "log₁₀ D, with D in m²/s": {"100 °C": {"r²SCAN": -14.1, "r²SCAN+rVV10": -14.4, "PBEsol": -15.1, "RPBE": -13.4}, "400 °C": {"r²SCAN": -10.8, "r²SCAN+rVV10": -10.9, "PBEsol": -11.2, "RPBE": -10.3}, "800 °C": {"r²SCAN": -9.2, "r²SCAN+rVV10": -9.3, "PBEsol": -9.5, "RPBE": -8.8}}, "activation energy at 400 °C, eV": {"r²SCAN": 0.55, "r²SCAN+rVV10": 0.57, "PBEsol": 0.64, "RPBE": 0.52}, "log₁₀ D₀ at 400 °C, with D₀ in m²/s": {"r²SCAN": -6.6, "r²SCAN+rVV10": -6.6, "PBEsol": -6.5, "RPBE": -6.4}}, "diffusivity in the slowest direction": {"direction, in r²SCAN at 400 °C": "along [0 0 1]", "log₁₀ D, with D in m²/s": {"100 °C": {"r²SCAN": -24.6, "r²SCAN+rVV10": -24.8, "PBEsol": -22.8, "RPBE": -22.1}, "400 °C": {"r²SCAN": -16.3, "r²SCAN+rVV10": -16.4, "PBEsol": -15.3, "RPBE": -14.9}, "800 °C": {"r²SCAN": -12.5, "r²SCAN+rVV10": -12.5, "PBEsol": -11.8, "RPBE": -11.6}}, "activation energy at 400 °C, eV": {"r²SCAN": 1.38, "r²SCAN+rVV10": 1.39, "PBEsol": 1.24, "RPBE": 1.2}, "log₁₀ D₀ at 400 °C, with D₀ in m²/s": {"r²SCAN": -6.0, "r²SCAN+rVV10": -6.0, "PBEsol": -6.0, "RPBE": -6.0}}, "log₁₀ of the permeability in the fastest direction, in atoms m⁻¹ s⁻¹": {"under O₂": {"100 °C": {"r²SCAN": 31.2, "r²SCAN+rVV10": 32.4, "PBEsol": 31.2, "RPBE": 25.2}, "400 °C": {"r²SCAN": 25.1, "r²SCAN+rVV10": 25.8, "PBEsol": 25.2, "RPBE": 21.9}, "800 °C": {"r²SCAN": 22.4, "r²SCAN+rVV10": 22.8, "PBEsol": 22.5, "RPBE": 20.4}}, "under H₂O and H₂": {"100 °C": {"r²SCAN": 2.9, "r²SCAN+rVV10": 4.1, "PBEsol": 0.8, "RPBE": -1.6}, "400 °C": {"r²SCAN": 10.6, "r²SCAN+rVV10": 11.3, "PBEsol": 9.6, "RPBE": 8.2}, "800 °C": {"r²SCAN": 14.3, "r²SCAN+rVV10": 14.8, "PBEsol": 13.7, "RPBE": 12.9}}}}, "the lowest form, in r²SCAN": {"form": "The guest lies 1.92 Å from the nearest site, which is one of Al.", "guest's nearest atoms' distances, Å": {"Al": [1.98, 1.98, 1.98, 1.98, 2.41], "Nb": [2.17]}, "guest's Bader charge, e": -1.89, "guest's Bader volume, Å³": 11.5, "quanta of the guest's vibrations, meV": [33, 33, 56], "relaxation volume, Å³": 6.1, "strain energy of the fixed cell, eV": 0.01, "atoms around the guest (x y z from it, Å)": "Al 1.97 0.00 0.23; Al 0.00 -1.97 0.23; Al 0.00 1.97 0.23; Al -1.97 0.00 0.23; Nb 0.00 0.00 -2.17; Al 0.00 0.00 2.41; Al 1.92 -1.92 -2.02; Al 1.92 1.92 -2.02; Al -1.92 -1.92 -2.02; Al -1.92 1.92 -2.02"}, "the highest saddle for travel within the (0 0 1) plane, in r²SCAN": {"on a hop in which": "the guest moves 1.55 Å", "form": "The guest lies 1.44 Å from the nearest site, which is one of Al.", "guest's nearest atoms' distances, Å": {"Al": [1.76, 1.76, 1.96]}, "guest's Bader charge, e": -1.76, "guest's Bader volume, Å³": 11.4, "quanta of the guest's vibrations across the path, meV": [46, 90], "relaxation volume, Å³": 8.9, "strain energy of the fixed cell, eV": 0.02, "atoms around the guest (x y z from it, Å)": "Al 0.88 -1.50 -0.31; Al -1.50 0.88 -0.31; Al 0.70 0.70 1.69; Nb -1.24 -1.24 1.82; Nb 0.67 0.67 -2.39; Al 2.71 0.71 -0.31; Al 0.71 2.71 -0.31; Al -1.26 -1.26 -2.52; Al -1.25 -3.16 -0.32; Al -3.16 -1.25 -0.32; Nb 2.65 -1.25 1.84; Nb -1.25 2.65 1.84"}, "the highest saddle for travel in all three dimensions, in r²SCAN": {"on a hop in which": "the guest moves 1.51 Å", "form": "The guest lies 1.39 Å from the nearest site, which is one of Al.", "guest's nearest atoms' distances, Å": {"Al": [1.73, 2.22, 2.22], "Nb": [2.13, 2.13]}, "guest's Bader charge, e": -1.7, "guest's Bader volume, Å³": 10.9, "quanta of the guest's vibrations across the path, meV": [74, 74], "relaxation volume, Å³": 10.5, "strain energy of the fixed cell, eV": 0.03, "atoms around the guest (x y z from it, Å)": "Al 0.00 1.73 0.00; Nb 2.05 -0.56 0.00; Nb -2.05 -0.56 0.00; Al 0.00 -0.55 2.15; Al 0.00 -0.55 -2.15; Al 0.00 -2.48 0.00; Al -1.97 1.42 2.15; Al 1.97 1.42 2.15; Al 1.97 1.42 -2.15; Al -1.97 1.42 -2.15"}, "path": {"about": "These hops can be repeated without end, with any steps between forms that differ by under 0.35 Å, which are taken to have no barrier and aren't listed. Energies here are r²SCAN's with the quicker settings, which can be 0.1 eV or more off, over form A, which is the lowest. A form with no energy wasn't fully relaxed in DFT, and its shape may be a learned potential's.", "forms": {"A": {"energy, eV": 0.0, "form": "The guest lies 1.92 Å from the nearest site, which is one of Al.", "guest's nearest atoms' distances, Å": {"Al": [1.98, 1.98, 1.98, 1.98, 2.41], "Nb": [2.17]}}, "B": {"energy, eV": 0.21, "form": "The guest lies 1.55 Å from the nearest site, which is one of Al.", "guest's nearest atoms' distances, Å": {"Al": [1.77, 1.77, 1.85], "Nb": [2.14]}}}, "hops": [{"from": "A", "to": "B", "in which": "the guest moves 1.55 Å", "top, eV": 0.52}, {"from": "B", "to": "A", "in which": "the guest moves 1.56 Å", "top, eV": 0.55}]}, "run_times": ["a perfect crystal, relaxed in r²SCAN in VASP, 4 runs (1 to 4 atoms): 50 to 892 s each on 32 vCPUs (AMD EPYC).", "a perfect crystal, relaxed in PBEsol in VASP, 3 runs (1 to 4 atoms): 27 to 309 s each on 32 vCPUs (AMD EPYC).", "a perfect crystal, relaxed in RPBE in VASP, 3 runs (1 to 4 atoms): 27 to 471 s each on 32 vCPUs (AMD EPYC, Intel Xeon).", "a perfect crystal, relaxed in r²SCAN+rVV10 in VASP, 3 runs (1 to 4 atoms): 52 to 593 s each on 32 vCPUs (AMD EPYC).", "a reference gas, relaxed in r²SCAN in VASP, with its vibrations, 3 runs (2 to 3 atoms): 197 to 478 s each on 16 vCPUs (AMD EPYC).", "a reference gas, relaxed in PBEsol in VASP, with its vibrations, 3 runs (2 to 3 atoms): 195 to 297 s each on 16 vCPUs (AMD EPYC, Intel Xeon).", "a reference gas, relaxed in RPBE in VASP, with its vibrations, 3 runs (2 to 3 atoms): 90 to 297 s each on 16 vCPUs (AMD EPYC, Intel Xeon).", "a reference gas, relaxed in r²SCAN+rVV10 in VASP, with its vibrations, 3 runs (2 to 3 atoms): 550 to 1,077 s each on 16 vCPUs (AMD EPYC).", "single points in r²SCAN and r²SCAN+rVV10 in VASP, with Bader charges by critic2, and r²SCAN's levels on the fine mesh, 6 runs (108 to 109 atoms): 2,055 to 4,287 s each on 32 vCPUs (AMD EPYC, Intel Xeon).", "a PBEsol single point in VASP, on the coarse mesh, 6 runs (108 to 109 atoms): 289 to 714 s each on 16 vCPUs (AMD EPYC, Intel Xeon).", "a RPBE single point in VASP, on the coarse mesh, 6 runs (108 to 109 atoms): 544 to 1,039 s each on 16 vCPUs (AMD EPYC, Intel Xeon).", "a search for forms and paths with the learned potential PET-OMat-S 1.0, which only proposes structures (109 atoms): 480 s on 8 vCPUs (AMD EPYC).", "a search for forms and paths with the learned potential PET-MAD-S 1.6, which only proposes structures (109 atoms): 963 s on 8 vCPUs (AMD EPYC).", "the choice of the next runs, with any further paths from the learned potential PET-OMat-S 1.0, 5 runs: 2 to 3 s each on 4 vCPUs (AMD EPYC, Intel Xeon).", "a r²SCAN single point in VASP, to screen a proposed structure, 12 runs (109 atoms): 375 to 1,586 s each on 16 vCPUs (AMD EPYC, Intel Xeon).", "a r²SCAN relaxation in VASP, with the guest's force constants, 2 runs (109 atoms): 2,093 to 2,667 s each on 32 vCPUs (AMD EPYC, Intel Xeon).", "a r²SCAN search for a saddle in VASP, with the guest's force constants and a descent to its ends, 5 runs (109 atoms): 2,938 to 6,728 s each on 32 vCPUs (AMD EPYC).", "PBEsol single points in VASP, with and without spin, 2 runs (109 atoms): 1,337 to 1,690 s each on 16 vCPUs (AMD EPYC, Intel Xeon)."]}